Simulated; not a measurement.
{"formula": "ZrRuTe", "space_group": "F-43m", "property": "phonon spectrum", "method": {"name": "harmonic phonons by finite displacements in r²SCAN", "program": "The DFT code for the forces and phonopy 4.13 for the interpolation, with our own scripts for the force constants and sums", "known_error": "In our tests of r²SCAN on insulators without moments, the highest optical frequency at Γ, without any longitudinal shift, was typically 1.3% from the measured one (91 crystals) and the entropy at 298 K 1.2% (62), with nine in ten within about 6 and 4%, but one soft polar mode was 30% too low."}, "notes": ["The force constants are from frozen waves at 8 distinct wavevectors, on a superlattice that is at least 17 Å across.", "The LO–TO splitting is from Born charges and ε∞ found by perturbation theory with r²SCAN.", "The optical frequencies at Γ are without the shift of the longitudinal modes.", "The sums over the modes are given whether or not the crystal survives to each temperature, and leave out anharmonicity and thermal expansion.", "An instability between the calculated wavevectors could be missed, as could a weak one to a uniform strain.", "The Debye temperature is that of a Debye spectrum with the same mean frequency, and can lie far from the usual one, which rests on the sound waves.", "The dispersion's lines are in the reciprocal axes of the conventional cell, and run from Γ up to the wave that doubles the primitive cell. A point with * is interpolated, which is least sure for the lowest branches, and can make a real mode imaginary. At ζ = 0 the longitudinal modes have their shift for that direction.", "The values leave out spin–orbit coupling.", "The remaining notes are on the crystal's structure and ground state.", "The gap in r²SCAN is typically 20 to 30% too narrow, by our tests."], "values": {"has_imaginary_modes": false, "highest_frequency_cm-1": 267, "optical_frequencies_at_gamma_cm-1": [181, 181, 181, 210, 210, 210], "highest_longitudinal_frequency_at_gamma_cm-1": 267, "frequencies_at_zone_boundary_cm-1": {"L": [108, 108, 164, 164, 168, 187, 201, 201, 229], "X": [116, 116, 118, 159, 159, 210, 210, 222, 228]}, "dispersion_cm-1": {"(ζ, 0, 0)": {"ζ = 0": [0, 0, 0, 181, 181, 183, 210, 210, 267], "ζ = 1/4*": [36, 36, 70, 176, 181, 181, 210, 210, 267], "ζ = 1/2": [70, 70, 132, 157, 179, 179, 209, 209, 262], "ζ = 3/4*": [100, 100, 129, 170, 170, 188, 209, 209, 249], "ζ = 1": [116, 116, 118, 159, 159, 210, 210, 222, 228]}, "(ζ, ζ, 0)": {"ζ = 0": [0, 0, 0, 181, 181, 183, 210, 210, 267], "ζ = 1/4*": [51, 54, 95, 176, 176, 183, 208, 210, 263], "ζ = 1/2": [99, 104, 151, 162, 162, 190, 203, 209, 241], "ζ = 3/4*": [117, 125, 131, 153, 170, 200, 205, 213, 230], "ζ = 1": [116, 116, 118, 159, 159, 210, 210, 222, 228]}, "(ζ, ζ, ζ)": {"ζ = 0": [0, 0, 0, 181, 181, 183, 210, 210, 267], "ζ = 1/8*": [32, 32, 60, 180, 180, 182, 210, 210, 266], "ζ = 1/4": [65, 65, 113, 177, 177, 181, 207, 207, 259], "ζ = 3/8*": [94, 94, 154, 170, 170, 180, 203, 203, 243], "ζ = 1/2": [108, 108, 164, 164, 168, 187, 201, 201, 229]}}, "density_of_states": {"bin_width_cm-1": 20, "percent_of_modes": [0, 0, 1, 2, 5, 13, 8, 7, 19, 11, 23, 6, 4, 1]}, "mean_frequency_cm-1": 168, "mean_frequency_by_element_cm-1": {"Zr": 181, "Ru": 174, "Te": 149}, "debye_temperature_of_the_mean_frequency_K": 322, "widest_gap_cm-1": 0, "zero_point_energy_meV_per_atom": 31.3, "vibrational_free_energy_meV_per_atom": {"50 K": 31, "100 K": 28, "200 K": 10, "298 K": -18, "600 K": -148, "1000 K": -380}, "vibrational_entropy_J_per_K_mol_atoms": {"50 K": 2.3, "100 K": 9.7, "200 K": 23.1, "298 K": 32.2, "600 K": 49.1, "1000 K": 61.7}, "isochoric_heat_capacity_J_per_K_mol_atoms": {"50 K": 5.9, "100 K": 15.6, "200 K": 22.0, "298 K": 23.5, "600 K": 24.6, "1000 K": 24.8}, "isochoric_specific_heat_at_298_K_J_per_g_K": 0.221, "mean_on_site_force_constant_N_per_m": {"Zr": 188, "Ru": 194, "Te": 182}, "rms_displacement_along_one_axis_at_298_K_Å": {"Zr": 0.063, "Ru": 0.063, "Te": 0.063}, "rms_displacement_along_one_axis_at_0_K_Å": {"Zr": 0.034, "Ru": 0.033, "Te": 0.032}}, "structure": {"cell": {"a": 6.292}, "sites": [["Zr", "4a", 0, 0, 0], ["Ru", "4c", 0.25, 0.25, 0.25], ["Te", "4b", 0.5, 0.5, 0.5]], "relaxed_in": "r²SCAN", "starting_structure": "a calculated one from the Open Quantum Materials Database"}, "ground_state": {"method": "r²SCAN", "program": "dft", "energy_above_hull_meV_per_atom": 0, "magnetic_order": "none"}, "notes_on_the_results": {"notes": ["The zone's boundary is listed only where a wave doubles the cell. The softest mode there has 45% of its kinetic energy on Ru, 41% on Te and 15% on Zr, and moves the atoms mostly across the wavevector. Ru moves furthest.", "The spectrum has no gap wider than 6 cm⁻¹."]}, "run_times": {"this_property": ["r²SCAN single point, 8 runs: from 7 s (3 atoms, 8×8×8 k-mesh) to 30 s (6 atoms, 256 k-points) on 4 vCPUs (AMD EPYC), summing to 2.9 min.", "r²SCAN single point, 16 runs (12 atoms, 128 k-points): 14 to 19 s each on 16 vCPUs (AMD EPYC), summing to 4.3 min.", "r²SCAN DFPT permittivity and Born charges with their ground state (3 atoms, 7×7×7 k-mesh, further k-points of its own for the field's response): 12 s on 4 vCPUs (AMD EPYC).", "phonopy, phonon spectrum and thermal properties from given force constants (3 atoms): 2 s on 4 vCPUs (AMD EPYC).", "phonopy, phonon density of states from given force constants (3 atoms): 3 s on 4 vCPUs (AMD EPYC).", "phonopy, phonon dispersion from given force constants (3 atoms): 2 s on 4 vCPUs (AMD EPYC).", "Together these used 82 vCPU-minutes."]}}